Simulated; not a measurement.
{"formula": "ZrTiMoO6", "space_group": "Pc", "property": "refractive index and optical absorption", "method": {"name": "r²SCAN+U by independent particles, moved to HSE06's gap, without excitons, local fields, phonons or spin–orbit coupling", "program": "dft", "known_error": "We have no test on magnets, and in our tests on 54 other crystals with direct gaps over 1.2 eV, it missed the refractive index measured below the gap by 3% on average."}, "notes": ["In a magnet one shift for all transitions is crude, and those within an ion's own shell, which colour many such crystals, are missing.", "The onsets share the error of HSE06's gap. In our one test on a magnet of a 4d or 5d metal HSE06's gap was about 2 eV wider than the measured one, and in 44 magnetic insulators of 3d metals it missed by 0.7 eV on average.", "Coordinates of k are in the reciprocal axes of the conventional cell.", "The remaining notes are on the crystal's structure and ground state.", "The gap in r²SCAN+U may be too narrow, but a U on Mo or W can also open a gap in a crystal that is really a metal.", "r²SCAN+U can choose the wrong magnetic order, or give one to a crystal that really has none.", "With a U, an order of the d orbitals can distort a crystal far more than it really does."], "caution": "Some of these results are doubtful; see the notes after them.", "values": {"refractive_index_at_long_wavelengths": 2.45, "electronic_permittivity": 5.98, "refractive_index_at_589_nm": 2.4, "refractive_index_at_589_nm_by_polarisation": {"nearly perpendicular to the bc plane": 2.29, "along b": 2.35, "at 10° from c": 2.57}, "birefringence_at_long_wavelengths": 0.138, "birefringence_at_589_nm": 0.285, "abbe_number": null, "onset_of_direct_absorption_at_1_per_μm_eV": 1.75, "onset_above_band_gap_eV": 0.41, "onset_of_direct_absorption_at_10_per_μm_eV": 2.81, "direct_absorption_at_589_nm_per_μm": 5.7, "efficiency_of_an_ideal_solar_cell_0.5_μm_thick_by_direct_absorption_percent": 21.1}, "structure": {"cell": {"a": 4.721, "b": 4.727, "c": 10.459, "beta": 116.15}, "sites": [["Zr", "2a", 0, 0.2488, 0], ["Ti", "2a", 0.3245, 0.2521, 0.3345], ["Mo", "2a", 0.6658, 0.2478, 0.6679], ["O", "2a", 0.0399, 0.0386, 0.8341], ["O", "2a", 0.3046, 0.4444, 0.4929], ["O", "2a", 0.3718, 0.0534, 0.1754], ["O", "2a", 0.6278, 0.4473, 0.8291], ["O", "2a", 0.6852, 0.069, 0.4979], ["O", "2a", 0.979, 0.447, 0.1764]], "relaxed_in": "r²SCAN+U (U = 1.4 eV on Ti and 2.7 eV on Mo)", "starting_structure": "a calculated one from the Alexandria database"}, "ground_state": {"method": "r²SCAN+U", "program": "dft", "energy_above_hull_meV_per_atom": 61, "magnetic_order": "ferromagnetic", "kind_of_order_is_decided_in_this_method": false}, "notes_on_the_results": {"notes": ["Every transition is moved up by 0.19 eV, which makes the least direct gap 1.34 eV, as in HSE06. That is also its band gap.", "The transition across r²SCAN+U's least direct gap, at the zone-boundary point k = (0.5, 0, 0), is forbidden or nearly so: its Kane energy 2|p|²/m is under 0.01 eV. The first transition at that point whose mean Kane energy is 1 eV or more lies 2.22 eV higher.", "Direct absorption that is under 1 per μm, but can still matter in a thick piece, begins at the least direct gap of 1.34 eV.", "Some polarisation reaches 1 per μm at 1.63 eV, and at 1.81 eV all of them do, a spread of 0.18 eV. The first polarisation lies along b and the last at 36° from c, 90° apart.", "Up to 8 eV, the mean ε₂, smoothed by 0.1 eV, has peaks of 1.7 at 2.0 eV, 2.0 at 3.1 eV, 6.8 at 4.6 eV and 5.1 at 6.8 eV.", "Light of 589 nm lies above the direct gap, so the index there is the real part of a complex one, which we haven't tested and which can change fast with the wavelength. The mean index doesn't rise from 656 nm to 486, where it is 2.78 and 2.69, so it has no Abbe number.", "Sunlight (AM1.5G) offers 35.1 mA/cm² above the band gap of 1.34 eV, of which a film 500 nm thick on a mirror, with no reflection at its front, absorbs 22.3. With only the radiative loss of a perfect absorber with that gap, a film's efficiency would be 21.1%.", "HSE06 can hold up moments and open a false gap in a compound of a 4d or 5d metal that is really a metal, as many ruthenates and molybdates are.", "The remaining notes are on the crystal's structure and ground state.", "The crystal's relaxation began in space group P4_2nm with 18 atoms in the primitive cell, and didn't keep that symmetry.", "The gap depends on the magnetic order: on the k-points of the final runs in r²SCAN+U, an order with opposed spins at +1.4 meV per Mo has a gap about 0.4 eV wider than the given order's."]}, "run_times": {"this_property": ["HSE06 single point with band energies, 2 runs (18 atoms, 36 k-points, bands at 5 k-points, spin-polarised): 60 to 61 s each on 16 vCPUs (AMD EPYC).", "PBEsol+U single point, 2 runs (18 atoms, 12 k-points, spin-polarised): 9 to 10 s each on 4 vCPUs (AMD EPYC).", "PBEsol+U search for the lowest filling of the orbitals (18 atoms, 12 k-points, spin-polarised, light settings): 40 s on 4 vCPUs (AMD EPYC).", "r²SCAN+U single point with independent-particle optics (18 atoms, 180 k-points, 90-point k-mesh for the optics, 155 bands, k·p interpolation between the k-points, spin-polarised): 67 s on 16 vCPUs (AMD EPYC).", "r²SCAN+U single point with independent-particle optics (18 atoms, 180 k-points, 1 k-point for the optics, 53 empty bands, spin-polarised): 69 s on 16 vCPUs (AMD EPYC).", "Together these used 72 vCPU-minutes."]}}